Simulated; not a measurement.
{"formula": "La2NiGa10", "space_group": "I4/mmm", "property": "surface energy and work function", "of": {"face": "(0 0 1)", "terminations": ["Ga, with 2 Ga at 1.40 Å and Ga at 2.80 Å beneath it as cut", "La, with Ga at 1.04 Å beneath it as cut"]}, "method": {"name": "r²SCAN on a slab", "program": "dft", "known_error": "In our r²SCAN tests, work functions were 0.2 eV too low on average and up to 0.7 (37 faces of 16 crystals), and five elements' mean surface energies within 21% of measurement; compounds' are untested."}, "notes": ["The surface stress is rough: in our test on one face of a metal, it went from 0.8 to 1.9 N/m with the mesh and the thickness.", "The cut breaks 42.4 La–Ga (3.37 to 3.54 Å) and 5.3 Ga–Ga (2.44 Å) bonds per nm², for the two new faces together.", "The slab's two sides differ, so its energy and stress are their means, and any pair of numbers is in the order of the terminations.", "The slab is bare and stoichiometric. A learned potential (PET-OMat) chose its cut and starting positions, from which r²SCAN relaxed it, with its middle held. A reconstruction may have been missed, and no other thickness was tried."], "structure": {"cell": {"a": 4.342, "c": 26.095}, "sites": [["La", "4e", 0, 0, 0.1428], ["Ni", "2a", 0, 0, 0], ["Ga", "4d", 0, 0.5, 0.25], ["Ga", "4e", 0, 0, 0.3036], ["Ga", "4e", 0, 0, 0.397], ["Ga", "8g", 0, 0.5, 0.0484]], "relaxed_in": "r²SCAN", "starting_structure": "a calculated one from the Materials Project", "slab": {"atoms": 13, "thickness_A": 13.0, "surface_cell": {"a": 4.34, "b": 4.34, "gamma": 90.0}}}, "values": {"mean_surface_energy_J_per_m2": 1.1, "work_function_eV": [4.39, 2.55], "mean_tensile_surface_stress_averaged_over_directions_N_per_m": 0.8, "outer_atoms_move_out_from_slab_middle_A": [{"Ga": 0.05}, {"La": -0.27}]}, "ground_state": {"method": "r²SCAN", "program": "dft", "energy_above_hull_meV_per_atom": 0, "magnetic_order": "none"}, "notes_on_the_results": {"notes": ["Another cut of this face gives 1.12 J/m², as the mean of its two sides.", "Another cut of this face gives 1.26 J/m²."]}, "run_times": {"this_property": ["The learned potential PET-OMat, first guess at the structure, which DFT may not use (13 atoms): 7 s on 4 vCPUs (AMD EPYC).", "The learned potential PET-OMat, screening and relaxations of candidate slabs, 4 runs: from 35 s (at most 112 atoms, 1 face) to 4.9 min (at most 112 atoms, 13 faces) on 16 vCPUs, summing to 8.6 min.", "r²SCAN relaxation in a fixed cell, 7 runs (cell with vacuum): from 19 s (13 atoms, 81 k-points, 7 steps) to 2.2 min (65 atoms, 18 k-points, 7 steps) on 16 vCPUs (AMD EPYC), summing to 8.5 min.", "r²SCAN single point, 10 runs: from 29 s (13 atoms, 845 k-points) to 2.2 min (39 atoms, 65 k-points, cell with vacuum) on 16 vCPUs (AMD EPYC), summing to 13 min.", "r²SCAN single point (13 atoms, 169 k-points, cell with vacuum): 41 s on 4 vCPUs (AMD EPYC).", "Together these used 8.2 vCPU-hours.", "These runs were for 7 cuts of its faces together."]}}